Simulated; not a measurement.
{"property": "core-level binding energies and their shifts (XPS)", "surface": "α-cristobalite SiO₂(101) with 4.9 single silanols per nm²", "species": "SiMe3(NHSiMe3) (hexamethyldisilazane), adsorbed whole. No atom of it is within bonding distance of the surface. It accepts 1 hydrogen bond.", "structure_from": "r²SCAN+rVV10 in our DFT code relaxed it, after a search with a learned potential. It's the lowest structure found in which the adsorbate stays whole, and its reactions, which may lead lower, weren't searched for. In that functional it lies at -0.90 eV from the clean slab and the free adsorbate.", "series": ["Core levels after adsorption of trimethylsilyl compounds, Me3SiX, on α-cristobalite SiO₂(101) with 4.9 single silanols per nm², changing the group X", "Core levels after adsorption of SiMe3(NHSiMe3) on hydroxylated crystalline oxides, changing the oxide", "Core levels after adsorption of SiMe3(NHSiMe3) on hydroxylated SiO₂, changing its form and face", "Core levels after adsorption of SiMe3(NHSiMe3) on the metals, nitrides and oxides that meet in selective deposition, changing the surface", "Core levels after adsorption of SiMe3(NHSiMe3) on α-cristobalite SiO₂(101), changing how the surface is ended"], "slab": "The slab was cut from the bulk crystal, with two sheets of tetrahedra. Its lowest layers are held at the bulk's places, and their cut bonds are capped with H. Its top was annealed with the learned potential PET-MAD-S 1.6, and r²SCAN+rVV10 then chose among several forms. Here its cell has 64 O, 34 Si, 35 H, 6 C and N in all, on 1.63 nm², which makes 0.61 of the added species per nm².", "definition": "A binding energy is the energy that takes one electron out of that atom's core shell, with the other electrons relaxed and the nuclei held, as in the main line of an X-ray photoelectron spectrum (XPS). It counts from the clean face's vacuum level, with the substrate's own lines held where they are on the clean face, as spectra are aligned in practice. A measured spectrum counts from the sample's Fermi level, and so lies several eV lower, so it's the distances between the lines here, the substrate's included, that compare with one. A shift is this line less the other, so that a positive one is a higher binding energy. Its initial-state part is the change in the depth of the shell's Kohn–Sham level without a hole, and its final-state part is the rest, which is negative where the hole is better screened. Satellites, multiplets and vibrations are left out.", "method": "Plane-wave PAW DFT in VASP 6.6.1, in r²SCAN, HSE06 and PBEsol, all on that one structure, with a cutoff of 450 eV, real-space projectors, Gaussian smearing of 0.05 eV, the Γ point, and the Coulomb kernel cut off across the vacuum. The PAW files are O, Si_GW, H, C and N_GW. Each energy is the difference of two self-consistent total energies, with and without the hole (ΔSCF). The hole is spherical and has no spin, and the rest of the core is frozen. The runs have no spin. The electron leaves the slab. Our own classical correction turns the thin slab, with a hole in every cell, into a thick solid with one hole. It treats the hole as a charge in a layered dielectric (after Komsa and Pasquarello, Phys. Rev. Lett. 110, 095505, 2013), whose permittivity is the slab's own answer to a field in r²SCAN. With a hole the bands' fillings are held, with few or no empty bands, so VASP's warnings of too few bands and of their order are expected. The energy is minimised until a step gains under 3 meV, or for at most 16 steps (twice, if those still gain over 30), in PBEsol from the ground state's orbitals, and then in each other functional from the last one's. That aims at the state which grows out of the ground state, though where the hole pulls an empty level down, electrons can drift into it. Charges are Bader's, from critic2, and count the hole's own. They're only a rough guide to a shift, since a hole makes its atom's basin swell, and the border between two atoms of one element moves easily. So a species' gain of Bader electrons overstates what the hole draws from the slab, most of all where its atom is bonded to the surface. A bond here is a distance within about 0.4 Å of the sum of two covalent radii.", "scale": "The calculation gives only differences, so each functional is made to match one measured line of each element, which no shift depends on: Si 2p3/2 at 107.1 eV in SiH4 gas (our estimate from the 107.3 eV that Ozaki et al., 2016 give for Si 2p, which we take for the doublet's centre); N 1s at 405.52 eV in NH3 gas (as given by Jana and Herbert, 2023); C 1s at 290.84 eV in CH4 gas (as given by Wang and Chong, 2025); O 1s at 539.9 eV in H2O gas (as given by Ozaki et al., 2016).", "known_errors": "Our lab check was on OH, water and small molecules on oxides, half of them on TiO₂. r²SCAN missed 14 measured shifts between two lines of one element in one sample by 0.30 eV on average, or 11% of their mean size (HSE06 by 0.31 eV and PBEsol by 0.29 eV), and by 1.1 at most, and had the right sign in 14 of the 14 of 0.2 eV or more. It missed 4 distances between lines of unlike elements by 0.34 eV on average, or 0.16% (HSE06 by 0.26 eV and PBEsol by 0.53 eV), and by 0.5 at most. That met our own marks. It had no case like this one, with such a species on this sort of substrate, so these values' errors may be larger. On the molecules by which we chose the PAW files, r²SCAN's shifts differed on average from those of all-electron PySCF, whose whole core relaxes, by 0.18 eV for Si (7%; 6 molecules; 0.11 eV in the final-state part alone), 0.04 eV for N (1%; 8 molecules; 0.02 eV in the final-state part alone), 0.05 eV for C (1%; 10 molecules; 0.03 eV in the final-state part alone) and 0.03 eV for O (2%; 8 molecules; 0.05 eV in the final-state part alone). In tests on a few insulators and semiconductors, a line moved by 0.03 eV on average and 0.16 at most with the holes twice as far apart, at the same coverage (21 holes, in PBEsol); by 0.03 eV on average and 0.10 at most with a thicker slab (9 holes, in PBEsol); by 0.01 eV on average and 0.08 at most with a finer k-mesh (15 holes, in PBEsol); by 0.03 eV on average and 0.13 at most with a cutoff of 600 eV and exact projectors (9 holes, in r²SCAN). Between our thin slabs of one compound, the distance of the substrate's own lines from each other varies by up to about 0.4 eV (0.7 in SrTiO₃). No shift of a surface species from a free molecule was checked against measurements, and such a one also has the error of the face's vacuum level. The lines are for this coverage, and include the field of the species in the other cells. In three PBEsol tests outside metals, a quarter of the coverage moved a line by 0.14 to 0.37 eV, or 14 to 27% of the species' change to the vacuum level. A line also depends on its structure: bonds 0.02 Å shorter moved one molecule's Hf 4f by 0.22 eV.", "substrate": {"about": "Its own lines are of a hole on one atom near the clean slab's middle, which is only 4 Å under its outermost atoms, moved by their initial-state shifts to the mean of that element's atoms there.", "binding_energy_eV": {"Si 2p3/2": {"r²SCAN": 108.64, "HSE06": 108.69, "PBEsol": 108.4}, "O 1s": {"r²SCAN": 537.97, "HSE06": 537.95, "PBEsol": 537.94}}, "electronic_permittivity_in_the_slab's_middle_in_r²SCAN": 2.2, "change_of_the_vacuum_level_from_the_clean_face's_in_r²SCAN_eV": -0.48}, "lines": [{"line": "Si 2p3/2", "atom": "Si1", "which_is": "Si in SiMe3(NHSiMe3) (which has no bond to the surface), bonded to N and 3 C", "atoms_like_it_with_itself": 2, "bond_lengths_ang": {"N": [1.77], "C": [1.86, 1.86, 1.87]}, "height_over_the_clean_face's_outermost_heavy_atom_ang": 2.4, "binding_energy_eV": {"r²SCAN": 105.99, "HSE06": 105.99, "PBEsol": 105.94}, "shifts": [{"from": "the substrate's own line", "eV": {"r²SCAN": -2.66, "HSE06": -2.7, "PBEsol": -2.47}, "initial-state_part_in_r²SCAN_eV": -2.19, "final-state_part_in_r²SCAN_eV": -0.47}, {"from": "free SiMe3(NHSiMe3)'s Si bonded to N and 3 C", "eV": {"r²SCAN": 0.09, "HSE06": 0.08, "PBEsol": 0.05}, "initial-state_part_in_r²SCAN_eV": 0.69, "final-state_part_in_r²SCAN_eV": -0.6}], "in_r²SCAN": {"bader_charge_without_and_with_the_hole_e": [2.87, 2.08], "species'_gain_of_bader_electrons_with_the_hole": 0.06, "range_of_the_like_atoms'_initial-state_shifts_from_this_one_eV": [0.0, 0.08], "correction_for_the_hole's_images_already_included_eV": 2.31}}, {"line": "N 1s", "atom": "N2", "which_is": "N in SiMe3(NHSiMe3) (which has no bond to the surface), bonded to H and 2 Si", "atoms_like_it_with_itself": 1, "bond_lengths_ang": {"H": [1.02], "Si": [1.76, 1.77]}, "hydrogen_bonds": ["accepted from O, 1.76 Å from the H"], "height_over_the_clean_face's_outermost_heavy_atom_ang": 2.4, "binding_energy_eV": {"r²SCAN": 403.58, "HSE06": 403.59, "PBEsol": 403.64}, "shifts": [{"from": "free SiMe3(NHSiMe3)'s N bonded to H and 2 Si", "eV": {"r²SCAN": 0.47, "HSE06": 0.47, "PBEsol": 0.45}, "initial-state_part_in_r²SCAN_eV": 1.12, "final-state_part_in_r²SCAN_eV": -0.65}], "in_r²SCAN": {"bader_charge_without_and_with_the_hole_e": [-1.93, -1.54], "species'_gain_of_bader_electrons_with_the_hole": 0.09, "correction_for_the_hole's_images_already_included_eV": 2.31}}, {"line": "C 1s", "atom": "C3", "which_is": "C in SiMe3(NHSiMe3) (which has no bond to the surface), bonded to 3 H and Si", "atoms_like_it_with_itself": 6, "bond_lengths_ang": {"H": [1.09, 1.09, 1.09], "Si": [1.86]}, "height_over_the_clean_face's_outermost_heavy_atom_ang": 1.7, "binding_energy_eV": {"r²SCAN": 289.44, "HSE06": 289.45, "PBEsol": 289.44}, "shifts": [{"from": "free SiMe3(NHSiMe3)'s C bonded to 3 H and Si", "eV": {"r²SCAN": -0.15, "HSE06": -0.16, "PBEsol": -0.2}, "initial-state_part_in_r²SCAN_eV": 0.54, "final-state_part_in_r²SCAN_eV": -0.69}], "in_r²SCAN": {"bader_charge_without_and_with_the_hole_e": [-0.75, -1.41], "species'_gain_of_bader_electrons_with_the_hole": 0.05, "range_of_the_like_atoms'_initial-state_shifts_from_this_one_eV": [-0.19, 0.2], "correction_for_the_hole's_images_already_included_eV": 2.26}}], "agreement_of_the_functionals": {"shifts_whose_sign_they_agree_on": 3, "shifts_whose_sign_they_disagree_on": 0, "other_shifts_within_0.1_eV_of_zero_in_one_or_more": 1, "their_mean_span": "0.09 eV, or 10% of the shifts' mean size"}, "clean_face's_top_atoms'_binding_energies_in_r²SCAN_eV": ["Si bonded to 4 O, 1.4 Å deep: 108.74", "Si bonded to 4 O, 1.8 Å deep: 108.64", "Si bonded to 4 O, 2.3 Å deep: 108.73", "Si bonded to 4 O, 2.9 Å deep: 108.63"], "structure": {"about": "In Å, with z along the outward normal. The atoms with lines are numbered, and the rest of the species and the slab's nearest atoms follow.", "cell_ang": [[12.857, 0.0, 0.0], [-2.052, 12.692, 0.0], [0.0, 0.0, 24.0]], "atoms": ["Si1 0.00 0.00 0.00", "N2 -1.75 -0.24 0.03", "C3 0.37 1.70 -0.66", "C 0.67 -0.17 1.74", "H 0.46 -1.16 2.15", "H 1.76 -0.04 1.75", "H 0.24 0.58 2.41", "C 0.77 -1.30 -1.09", "H 0.51 -2.31 -0.76", "H 1.86 -1.22 -1.07", "H 0.45 -1.19 -2.13", "H 0.02 2.50 0.00", "H -0.07 1.86 -1.64", "H 1.45 1.81 -0.77", "C -4.61 0.09 0.43", "Si -2.98 0.99 0.32", "C -2.67 1.90 1.92", "C -3.03 2.20 -1.09", "H -4.81 -0.47 -0.48", "H -5.43 0.79 0.58", "H -4.63 -0.62 1.26", "H -2.65 1.22 2.78", "H -1.72 2.44 1.91", "H -3.45 2.64 2.11", "H -3.92 2.83 -0.99", "H -3.11 1.71 -2.06", "H -2.17 2.87 -1.12", "H -1.97 -1.08 0.56", "H -2.28 -0.99 -1.47", "H -5.04 -1.91 -2.31", "H 6.77 0.82 -2.13", "O 3.20 1.43 -2.66", "O -1.17 0.28 -3.66", "O -3.76 0.07 -4.11", "O 0.03 2.59 -4.28", "O -2.65 -1.44 -2.28", "O -0.01 -3.09 -4.10", "O -5.94 -1.80 -2.65", "O -0.61 4.62 -2.67", "H 0.30 4.57 -2.33", "O 1.37 0.40 -4.32", "O 0.99 -4.70 -2.33", "O -4.90 3.36 -3.68", "H 2.98 3.92 -2.20", "O -2.37 3.53 -4.36", "Si -2.42 -0.76 -3.71", "Si -0.10 1.02 -4.62", "H 4.12 1.41 -2.37", "O 6.34 1.66 -2.33", "O 2.58 -2.97 -3.66", "Si 1.30 -3.96 -3.74", "Si -0.83 3.95 -4.14"]}, "run_times": ["the ground state of a slab in VASP, in PBEsol and then r²SCAN and then HSE06, with its answer to a field (140 atoms): 2,540 s on 16 vCPUs (AMD EPYC).", "a core hole of a slab in VASP, in PBEsol and then r²SCAN and then HSE06, 3 runs (140 atoms): 885 to 1,131 s each on 16 vCPUs (AMD EPYC)."]}